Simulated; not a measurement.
{"formula": "Zn3BeS4", "space_group": "I-42m", "property": "barrier to an ion's migration", "of": {"ion": "S", "charge": -2, "mechanism": "vacancy", "path": "the easiest"}, "method": {"name": "HSE06 in a supercell, on paths from nudged elastic bands in the learned potential PET-MAD", "program": "The DFT code, with UPET 0.3.1 and ASE 3.30 for the paths", "known_error": "In our tests on 21 barriers of charged defects in insulators, nearly all of them vacancies, HSE06 missed the measured one by 0.16 eV on average and was too low in 17, where r²SCAN missed by 0.13 eV."}, "notes": ["The barrier is the least energy, above the lowest form of one isolated vacancy, at which the hops that were found join into an endless path. The energy to make the vacancy, its binding to other defects, and zero-point motion are left out.", "The potential's own figures come from structures that the learned potential PET-MAD relaxed and DFT didn't. The potential was trained on r²SCAN, and has no notion of charge.", "HSE06 samples the supercell's whole zone with one special k-point.", "Within one search, any second potential only recalculates the energies, with no atom moved, and its figures aren't given here.", "The search follows a limited number of forms and hops, and can miss a lower path.", "Fixed settings of the search for hops, unless a run says otherwise: BFGS relaxes the defect's forms to 0.015 eV/Å or for 150 steps, whichever comes first. Each hop is first relaxed halfway along, in up to 5 of the roomiest ways past the atoms in between. Only hops that may bear on a barrier, and a few more, get a band, by one of those ways. Another way gets one only if its middle lies below that band's top, so a lower way can be missed. A band starts with 5 to 9 images between its ends, and has springs of 1 eV/Å² and the improved tangent. FIRE moves it to 0.3 eV/Å or for 25 steps, and then, with its top image climbing and looser limits for the others, to 0.04 eV/Å or for 80 steps. A band that passes a resting place is split there. A top image that hasn't settled is then moved on its own, by BFGS. A hop is given up if its ends relax to other places, if over 0.12 eV/Å is left on its top image, or if an atom jumps over 2.2 Å between images. In a larger cell BFGS relaxes each form and saddle to 0.01 eV/Å or for 110 steps, with a saddle kept from moving along its unstable mode, or along its band if none is found. It counts as lost there if its fastest atom's distance to one of its 4 nearest neighbours changes by over 0.3 Å. Any band still running 120 minutes into the search is stopped, and so is any relaxation at 180 minutes.", "Fixed settings of the denser bands in PET-MAD: up to 12 hops that still have no saddle, and may decide the easiest path or the barrier that was asked for, get such bands from two starts, and keep the lower. Those have 7 to 35 images between their ends, whatever number the run has set, and springs of 5 eV/Å². FIRE moves them whole for up to 250 steps, and only then do their top images climb, by BFGS. They are given up 220 minutes into the search, and in this potential the search's other two limits on time are 180 minutes longer than usual.", "Fixed settings of DFT's correction of a hop: it takes up to 10 quasi-Newton steps, which start from the potential's force constants and move no atom over 0.2 Å. They end once the next is predicted to change the energy by under 0.02 eV, or 0.06 after the last that is allowed, and that change is added. A saddle whose first forces reach 0.15 eV/Å (rms) is also tested by a step off it, if any step is left. HSE06 takes its own such steps after the semilocal functional's, from that one's geometry and force constants wherever it has settled the cell.", "The remaining notes are on the crystal's structure and ground state.", "The gap in r²SCAN is typically 20 to 30% too narrow, by our tests."], "caution": "Some of these results are doubtful; see the notes after them.", "structure": {"cell": {"a": 5.262, "c": 10.485}, "sites": [["Zn", "2a", 0, 0, 0], ["Zn", "4d", 0, 0.5, 0.25], ["Be", "2b", 0, 0, 0.5], ["S", "8i", 0.2329, 0.2329, 0.382]], "relaxed_in": "r²SCAN", "starting_structure": "a calculated one from the Alexandria database"}, "values": {"barrier_eV": 1.68, "path_crosses_the_crystal": "in the ab plane", "hops_calculated_in_DFT": [{"between": "two S sites", "length_Å": 3.47, "direction": "along ⟨110⟩", "saddle_above_the_lowest_form_eV": 1.28}, {"between": "two S sites", "length_Å": 3.82, "saddle_above_the_lowest_form_eV": 1.68}, {"between": "two S sites", "length_Å": 3.48, "direction": "along ⟨201⟩", "saddle_above_the_lowest_form_eV": 1.74}, {"between": "two S sites", "length_Å": 3.98, "direction": "along ⟨110⟩", "saddle_above_the_lowest_form_eV": 1.84}, {"between": "two S sites", "length_Å": 3.74, "direction": "in the ac plane", "saddle_above_the_lowest_form_eV": 2.2}, {"between": "two S sites", "length_Å": 3.73, "direction": "in the ab plane", "saddle_above_the_lowest_form_eV": 2.25}], "neighbours_of_the_moving_ion": {"at_the_limiting_saddle": "2 Zn at 2.19 to 2.41 Å, 1 more Zn at 2.58 Å and 1 Be at 2.84 Å", "nearest_other_atom_there": "Zn at 3.08 Å", "nearest_Zn_there_had_they_not_moved": "1.86 to 2.54 Å", "nearest_Zn_when_it_is_on_its_lattice_site": "3 at 2.33 Å"}, "by_the_learned_potential_alone": {"barrier_without_size_correction_eV": null, "energies_along_the_limiting_hop_without_size_correction_eV": [0.0, 1.57, 2.0, 2.35, 3.08, 2.61, 1.47, 0.69, 0.01], "limiting_hop_bows_by_Å": 0.5}}, "ground_state": {"method": "r²SCAN", "program": "dft", "energy_above_hull_meV_per_atom": 12, "magnetic_order": "none"}, "notes_on_the_results": {"notes": ["The supercell has 64 atoms and repeats every 10.5 Å, with the crystal's lattice held. The vacancy is made by removing S²⁻, against a uniform background charge, so no polaron goes with it. The lattice is r²SCAN's, and HSE06's own could give another barrier. The potential has no notion of charge, so its own energies may be those of another charge.", "The barrier isn't corrected for the strain between the defect and its periodic copies, which is often worth 0.1 eV. The potential's correction, from a cell of 320 atoms (19.7 Å), wasn't applied, since the potential misses HSE06's energy for a form or saddle here by over 0.2 eV. With the larger cell's energies, the potential's own barrier would go from 3.08 to 1.91 eV. No elastic band was run there, and its forms and saddles were only relaxed again, so one of them may have turned into another. By a sum over point charges, the charge's interaction with its copies makes the barrier too high by about 0.6 eV divided by the static permittivity, which wasn't calculated.", "For comparison, r²SCAN by the DFT code puts the limiting saddle 1.71 eV above the same form of the vacancy, in the same supercell, where HSE06 has 1.68.", "On the vacancy as r²SCAN had relaxed it, HSE06 found forces of 0.12 eV/Å (rms), and took 1 step, which moved atoms by up to 0.05 Å. On the saddle as r²SCAN had relaxed it, HSE06 found forces of 0.13 eV/Å (rms), and took 1 step, which moved atoms by up to 0.05 Å.", "Of 8 candidate hops, the potential has a finished band for 7. With no correction for the cell's size, it has the limiting hop's top at 3.08 eV. The lowest hop that this calculation left to the potential is one of 5.26 Å along a, with its top at 4.92 eV. Those with no finished band include one of 5.25 Å along c, whose roughly relaxed middle lies at 5.23 eV.", "HSE06's barrier was sought only for the easiest path. In the semilocal functional, the easiest path takes 1.71 eV, and joining hops into one network in all three directions takes 1.80 eV, by a calculation that rests partly on structures which only the potential relaxed.", "The potential's own barrier has no value, since the top of a hop that may decide the barrier changes from 3.08 to 1.91 eV between supercells of 64 and 320 atoms. Taken as they stand, its energies give 3.08 eV in this supercell. The potential's own barrier is rough, as any over 3 eV is, since a potential learns few cells that are so squeezed."]}, "run_times": {"this_property": ["HSE06 single point, 15 runs: from 7 s (8 atoms, 3×3×3 k-mesh) to 55 s (63 atoms, 1 k-point, charged cell) on 16 vCPUs (AMD EPYC), summing to 9.2 min.", "r²SCAN single point, 22 runs: from 5 s (8 atoms, 3×3×3 k-mesh) to 21 s (63 atoms, 1 k-point, charged cell) on 4 vCPUs (AMD EPYC), summing to 6.2 min.", "The learned potential PET-MAD, relaxations and nudged elastic bands for a vacancy's hops, then single points of the smaller cell in PET-OMat (63 atoms, at least 7 paths, minima and saddles relaxed again with 319 atoms): 6.2 min on 16 vCPUs (AMD EPYC).", "The learned potential PET-MAD, finite-difference Hessian to precondition DFT's steps, 7 runs (63 atoms): 32 to 43 s each on 4 vCPUs (Intel Xeon), summing to 4.2 min.", "Together these used 4.8 vCPU-hours."]}}